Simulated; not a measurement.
{"formula": "Rb3NbBr8", "space_group": "P6_3mc", "property": "orbital make-up of the electronic states", "method": {"name": "r²SCAN+rVV10, with Löwdin's projections of the states", "program": "our DFT code", "known_error": "In our tests on 61 crystals, our DFT code and VASP agreed within 0.05 eV on a centre and 1 point on a share nine times in ten, but another choice of orbitals often changes a share by 10 to 60% of itself, and typically moves a centre by 0.1 eV, or by 0.3 for an early metal's d and 0.7 for a metal's p."}, "notes": ["Our DFT code projects the states on free atoms' orbitals, made orthogonal by Löwdin's method, and our own script averages over energy, so counts and shares are approximate.", "A shell's centre is the mean energy of the middle 80% of its filled states, over all its element's atoms, and its marks are the means around their 10% and 90% points. Its count includes its share of the bonds, so a formally empty shell has one too.", "Energies are from the valence-band top, and states are counted down to −17 eV. A shell may have gaps between its marks, so its centre is a mean and needn't be a level. Weight in a distant band can pull a mark far out, and the centre too.", "The shares of the highest filled and the lowest empty state are means over any states that are degenerate with them. Those within 0.3 eV can differ, since a flatter band nearby can outweigh that state.", "The rest of the states lies in shells that aren't named, such as most elements' outer s, or in no orbital, as between the atoms. Most metals' empty p shells aren't projected on, so their neighbours' counts and shares take in part of that weight.", "These states are calculated without spin–orbit coupling, which would split Br 4p and Rb 4p."], "caution": "The crystal's structure or ground state is in some doubt; see the notes after the results.", "structure": {"cell": {"a": 10.082, "c": 9.329}, "sites": [["Rb", "6c", 0.1517, 0.8483, 0], ["Nb", "2b", "1/3", "2/3", 0.4493], ["Br", "2a", 0, 0, 0.2573], ["Br", "2b", "1/3", "2/3", 0.9502], ["Br", "6c", 0.2152, 0.7848, 0.6107], ["Br", "6c", 0.452, 0.548, 0.2978]], "relaxed_in": "r²SCAN+rVV10", "starting_structure": "a calculated one from the Alexandria database"}, "values": {"filled_shells": {"Rb 4p": {"electrons_per_atom": 6.0, "centre_eV": -9.86, "lower_mark_eV": -9.9, "upper_mark_eV": -9.7}, "Nb 4d": {"electrons_per_atom": 3.6, "centre_eV": null, "lower_mark_eV": null, "upper_mark_eV": -2.7}, "Br 4p": {"electrons_per_atom": 5.4, "centre_eV": -2.13, "lower_mark_eV": -4.0, "upper_mark_eV": -0.6}}, "shares_within_0.3_eV_of_the_valence_band_top_percent": {"Br 4p": 94, "Nb 4d": 4, "the rest": 2}, "shares_within_0.3_eV_of_the_conduction_band_bottom_percent": {"Nb 4d": 67, "Br 4p": 30, "the rest": 4}, "shares_of_the_highest_filled_state_percent": {"Br 4p": 99, "the rest": 1}, "shares_of_the_lowest_empty_state_percent": {"Nb 4d": 70, "Br 4p": 24, "the rest": 6}}, "ground_state": {"method": "r²SCAN+rVV10", "program": "our DFT code", "energy_above_hull_meV_per_atom": 40, "magnetic_order": "none"}, "notes_on_the_results": {"notes": ["Part of Nb 4d lies far down, among the s bands, which pull its lower mark down to −9.7 eV, and can pull its centre too, which comes out at −3.94 eV, so neither is given as a value.", "The highest energy at which Rb 4p holds most of the states is −9.62 eV, and the next band begins 5.00 eV above that.", "The remaining notes are on the crystal's structure and ground state.", "At its size, the gap in r²SCAN+rVV10 is typically 20 to 40% too narrow, by our tests, and can be under half the real one."]}, "run_times": {"this_property": ["Our DFT code, r²SCAN+rVV10 single point with density of states (24 atoms, 4×4×4 k-mesh, 294-point k-mesh for the density of states): 2.9 min on 16 vCPUs (Intel Xeon)."]}}